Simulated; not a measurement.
{"formula": "Rb5Nb2S4Cl9", "space_group": "Immm", "property": "relaxed structure and formation energy", "method": {"name": "r²SCAN+rVV10", "program": "dft"}, "notes": ["A learned potential took the relaxation's first steps, and DFT finished it. No distortion of lower symmetry was looked for, except any that an order of spins or orbitals brings, so the crystal may be unstable against one.", "The hull is built from a list of measured and predicted phases of these elements, in the same method. Most of those were relaxed by a learned potential and then loosely by DFT, which in a few left the potential's cell as it was.", "In our tests the cohesive energies of 22 transition metals missed by 0.4 eV per atom on average, and a compound carries its elements' errors in proportion.", "A label such as Rb1 counts that element's sites, in the structure's order.", "The formation energy is relative to bcc Rb, bcc Nb, orthorhombic S₈ and Cl₂ molecules.", "Our list of phases has no other structure of this formula, so none was compared.", "The gap in r²SCAN+rVV10 is typically 20 to 30% too narrow, by our tests."], "values": {"formation_energy_eV_per_atom": -1.811, "energy_above_hull_meV_per_atom": 0, "cohesive_energy_eV_per_atom": 3.9, "band_gap_eV": 1.81, "gap_is_direct": true, "least_direct_gap_eV": 1.81, "density_g_per_cm3": 3.24, "volume_Å3_per_atom": 27.16, "magnetic_order": "none", "dimensions_of_bonding": 3, "is_polar": false, "nearest_neighbours_Å": {"S–S": 2.01, "Nb–S": 2.5, "Nb–Cl": 2.53, "Rb–Cl": 3.17}, "neighbours": {"Rb1": "6 Cl (4 at 3.17 and 2 at 3.51 Å) [RbCl₆ octahedron, uneven bonds, angles 83 to 97°]", "Rb2": "8 Cl at 3.22 to 3.55 Å and 2 S at 3.57 Å", "Nb": "4 S at 2.50 Å, 4 Cl (2 at 2.53 and 2 at 2.62 Å) and 1 Nb at 2.90 Å", "S": "1 S at 2.01 Å, 2 Nb at 2.50 Å and 2 Rb at 3.57 Å", "Cl1": "6 Rb (4 at 3.37 and 2 at 3.51 Å)", "Cl2 and Cl3": "1 Nb at 2.53 to 2.62 Å and 4 Rb at 3.17 to 3.55 Å"}, "lowest_mixture_of_other_formulas": [{"formula": "Rb2NbSCl5", "space_group": "I4mm", "share_of_atoms": 0.6, "formation_energy_eV_per_atom": -1.887, "structure_is_from": "Alexandria"}, {"formula": "RbCl", "space_group": "Pm-3m", "share_of_atoms": 0.233, "formation_energy_eV_per_atom": -2.282, "structure_is_from": "the Materials Project"}, {"formula": "NbS3", "space_group": "P2_1/m", "share_of_atoms": 0.133, "formation_energy_eV_per_atom": -0.973, "structure_is_from": "the Materials Project"}, {"formula": "S", "share_of_atoms": 0.033}], "energy_above_that_mixture_meV_per_atom": -16}, "structure": {"cell": {"a": 7.013, "b": 9.807, "c": 15.798}, "sites": [["Rb", "2a", 0, 0, 0], ["Rb", "8l", 0, 0.2798, 0.3359], ["Nb", "4j", 0.5, 0, 0.4083], ["S", "8n", 0.2528, 0.3976, 0], ["Cl", "2b", 0, 0.5, 0.5], ["Cl", "8l", 0, 0.2417, 0.1336], ["Cl", "8m", 0.2558, 0, 0.2905]], "relaxed_in": "r²SCAN+rVV10", "before_relaxation": {"source": "a guess, made by putting other elements into another crystal's structure, and relaxing or resizing it with learned potentials", "space_group": "Immm", "cell": {"a": 7.147, "b": 9.937, "c": 15.982}, "sites": [["Rb", "2a", 0, 0, 0], ["Rb", "8l", 0, 0.2793, 0.3348], ["Nb", "4j", 0.5, 0, 0.4089], ["S", "8n", 0.2477, 0.3992, 0], ["Cl", "2b", 0, 0.5, 0.5], ["Cl", "8l", 0, 0.2434, 0.1334], ["Cl", "8m", 0.2588, 0, 0.2926]]}}, "notes_on_the_results": {"notes": ["Through its 4 S and 4 Cl, Nb shares a face with 1 Nb. That count leaves out Rb.", "The RbCl in the mixture lies 5 meV per atom below its usual form, which is in space group Fm-3m (COD 9009736).", "The relaxed crystal is itself among the listed phases, one built by analogy with a form of Cs₅Nb₂S₄Cl₉.", "No moments survive from a start with parallel spins.", "The band gap is direct, at the zone-boundary point k = (0.5, 0.5, 0). The valence bands are as high at the zone-boundary point k = (0.5, 0.5, 0.5), to within 0.01 eV. Here k is in the reciprocal axes of the conventional cell."], "on_the_method": {"known_error": "On compounds with a large volume per atom in our tests, it missed measured formation enthalpies by 0.06 eV per atom and volumes by 1.7% on average. Its competing phases and elements may have used any of our builds. Put on one zero, their energies agreed within 0.13 meV per atom in nine of ten, but about one magnetic run in fifty ended in another state."}}, "run_times": {"relaxation_and_ground_state": ["The learned potential PET-MAD, first guess at the structure, which DFT may not use (20 atoms): 13 s on 4 vCPUs (Intel Xeon).", "r²SCAN+rVV10 single point, 2 runs (20 atoms): 16 s (24 k-points, spin-polarised) and 21 s (72 k-points) on 16 vCPUs (Intel Xeon).", "r²SCAN+rVV10 relaxation (20 atoms, 24 k-points, 7 steps): 10 s on 16 vCPUs (AMD EPYC).", "r²SCAN+rVV10 single point with band energies, 2 runs (20 atoms, 24 k-points): 8 s (bands at 46 k-points) and 14 s (bands at 21 k-points) on 16 vCPUs.", "Together these used 19 vCPU-minutes."]}}